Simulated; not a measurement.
{"formula": "Pt2CuIn", "space_group": "P4/mmm", "property": "orbital make-up of the electronic states", "method": {"name": "r²SCAN, with Löwdin's projections of the states", "program": "our DFT code", "known_error": "In our tests on 61 crystals, our DFT code and VASP agreed within 0.05 eV on a centre and 1 point on a share nine times in ten, but another choice of orbitals often changes a share by 10 to 60% of itself, and typically moves a centre by 0.1 eV, or by 0.3 for an early metal's d and 0.7 for a metal's p."}, "notes": ["Our DFT code projects the states on free atoms' orbitals, made orthogonal by Löwdin's method, and our own script averages over energy, so counts and shares are approximate.", "A shell's centre is the mean energy of the middle 80% of its filled states, over all its element's atoms, and its marks are the means around their 10% and 90% points. Its count includes its share of the bonds, so a formally empty shell has one too.", "Energies are from the Fermi level, and states are counted down to −12 eV, or −17 for In 5s and In 5p. A shell may have gaps between its marks, so its centre is a mean and needn't be a level. Weight in a distant band can pull a mark far out, and the centre too.", "Densities of states are of both spins, and are converged to about 5%, except beside narrow peaks and in dips. Those at the Fermi level are averaged over about 0.1 eV, so beside a steep edge they take in its tail.", "The rest of the states lies in shells that aren't named, such as most elements' outer s, or in no orbital, as between the atoms. Most metals' empty p shells aren't projected on, so their neighbours' counts and shares take in part of that weight.", "These states are calculated without spin–orbit coupling, which would split In 5p and Pt 5d.", "The remaining notes are on the crystal's structure and ground state.", "A real form can lie above another if it is made at high pressure or temperature. DFT can also misrank two forms, as r²SCAN puts rutile above anatase, and hcp Co above bcc."], "caution": "The crystal's structure or ground state is in some doubt; see the notes after the results.", "values": {"filled_shells": {"Pt 5d": {"electrons_per_atom": 9.1, "centre_eV": -3.24, "lower_mark_eV": -5.3, "upper_mark_eV": -1.3}, "Cu 3d": {"electrons_per_atom": 9.7, "centre_eV": -2.55, "lower_mark_eV": -4.1, "upper_mark_eV": -1.4}, "In 5s": {"electrons_per_atom": 1.2, "centre_eV": -6.63, "lower_mark_eV": -9.3, "upper_mark_eV": -1.0}, "In 5p": {"electrons_per_atom": 2.2, "centre_eV": -4.66, "lower_mark_eV": -7.6, "upper_mark_eV": -1.4}}, "states_at_the_fermi_level_per_eV_per_atom": 0.26, "mean_states_per_eV_per_atom_in_ranges_from_the_fermi_level": {"−1.5 to 0 eV": 0.7, "−0.3 to 0 eV": 0.25, "0 to 0.3 eV": 0.24, "0 to 1.5 eV": 0.27}, "shares_at_the_fermi_level_percent": {"Pt 5d": 43, "In 5p": 20, "Cu 3d": 12, "In 5s": 8, "the rest": 16}, "states_at_the_fermi_level_per_eV_per_atom_of_its_element": {"Pt 5d": 0.22, "Cu 3d": 0.12, "In 5s": 0.087, "In 5p": 0.21}}, "structure": {"cell": {"a": 4.041, "c": 3.775}, "sites": [["Pt", "2e", 0, 0.5, 0.5], ["Cu", "1a", 0, 0, 0], ["In", "1c", 0.5, 0.5, 0]], "relaxed_in": "r²SCAN", "starting_structure": "a calculated one from the Materials Project"}, "ground_state": {"method": "r²SCAN", "program": "our DFT code", "energy_above_hull_meV_per_atom": 9, "magnetic_order": "none"}, "notes_on_the_results": {"notes": ["Within 1.5 eV of the Fermi level the density of states, per eV and atom and averaged over about 0.1 eV, is highest (1.35) at −1.00 eV. Within 1.5 eV of the Fermi level it is lowest (0.18) at +0.45 eV.", "The remaining notes are on the crystal's structure and ground state.", "The crystal lies 9 meV per atom above another structure of this formula, one from OQMD in space group I4/mmm."]}, "run_times": {"this_property": ["Our DFT code, r²SCAN single point with density of states (4 atoms, 810 k-points, 4,352-point k-mesh for the density of states): 19 s on 4 vCPUs (AMD EPYC)."]}}